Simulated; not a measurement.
{"formula": "Mn23C6", "space_group": "Fm-3m", "property": "relaxed structure and formation energy", "method": {"name": "r²SCAN", "program": "dft", "known_error": "On magnetic metals in our tests, it missed measured formation enthalpies by 0.08 eV per atom and volumes by 2% on average. Its competing phases and elements may have used any of our builds. Put on one zero, their energies agreed within 0.13 meV per atom in nine of ten, but about one magnetic run in fifty ended in another state."}, "notes": ["A learned potential took the relaxation's first steps, and DFT finished it. No distortion of lower symmetry was looked for, except any that an order of spins or orbitals brings, so the crystal may be unstable against one.", "The hull is built from a list of measured and predicted phases of these elements, in the same method. Most of those were relaxed by a learned potential and then loosely by DFT, which in a few left the potential's cell as it was.", "In our tests the cohesive energies of 22 transition metals missed by 0.4 eV per atom on average, and a compound carries its elements' errors in proportion.", "The states at the Fermi level are averaged over about 0.1 eV.", "A label such as Mn1 counts that element's sites, in the structure's order.", "Our list of phases has no other structure of this formula, so none was compared.", "A non-collinear magnetic order, of which none was calculated, may be lower.", "r²SCAN can give a metal moments that are too large, or that the real one lacks, and can choose the wrong order.", "r²SCAN's large moments on Mn made several metals' volumes over 5% too large in our tests."], "caution": "Some of these results are doubtful; see the notes after them.", "structure": {"cell": {"a": 10.651}, "sites": [["Mn", "4a", 0, 0, 0], ["Mn", "8c", 0.25, 0.25, 0.25], ["Mn", "32f", 0.384, 0.384, 0.384], ["Mn", "48h", 0, 0.1687, 0.1687], ["C", "24e", 0.2832, 0, 0]], "relaxed_in": "r²SCAN", "before_relaxation": {"source": "a measured one from the Crystallography Open Database", "space_group": "Fm-3m", "cell": {"a": 10.595}, "sites": [["Mn", "4a", 0, 0, 0], ["Mn", "8c", 0.25, 0.25, 0.25], ["Mn", "32f", 0.382, 0.382, 0.382], ["Mn", "48h", 0, 0.1691, 0.1691], ["C", "24e", 0.2762, 0, 0]]}}, "values": {"formation_energy_eV_per_atom": 0.018, "energy_above_hull_meV_per_atom": 94, "cohesive_energy_eV_per_atom": 4.12, "band_gap_eV": 0.0, "states_at_fermi_level_per_eV_per_atom": 0.38, "unenhanced_sommerfeld_coefficient_mJ_per_K2_per_mol_of_atoms": 0.89, "density_g_per_cm3": 7.34, "volume_Å3_per_atom": 10.42, "magnetic_order": "ferrimagnetic", "kind_of_order_is_decided_in_this_method": false, "net_moment_μB_per_formula_unit": 8.45, "dimensions_of_bonding": 3, "is_polar": false, "nearest_neighbours_Å": {"Mn–C": 2.05, "Mn–Mn": 2.45}, "neighbours": {"Mn1": "12 Mn at 2.54 Å [cuboctahedron]", "Mn2": "16 Mn (4 at 2.47 and 12 at 2.93 Å)", "Mn3": "3 C at 2.05 Å and 10 Mn (4 at 2.47 and 6 at 2.67 Å)", "Mn4": "2 C at 2.17 Å (158° apart) and 12 Mn at 2.45 to 2.93 Å", "C": "8 Mn (4 at 2.05 and 4 at 2.17 Å) [CMn₈ square antiprism]"}, "lowest_mixture_of_other_formulas": [{"formula": "Mn4C", "space_group": "Pm-3m", "share_of_atoms": 0.948, "formation_energy_eV_per_atom": -0.076, "structure_is_from": "our own calculations"}, {"formula": "Mn2C", "space_group": "Pnnm", "share_of_atoms": 0.052, "formation_energy_eV_per_atom": -0.077, "structure_is_by_analogy": true}], "energy_above_that_mixture_meV_per_atom": 94}, "measured": ["Measured at 298 K: a = 10.595 Å (Acta Chemica Scandinavica, 1991; COD 1559494). The relaxed volume is 1.6% larger. In the measured cell, the relaxed fractional coordinates put every atom within 0.08 Å of its measured place.", "Measured: density 7.53 g/cm³ (X-ray density).", "Measured: density 7.478 g/cm³ (X-ray).", "Measured: volume 10.25 Å³/atom (298 K, diffraction)."], "notes_on_the_results": {"notes": ["Through its 3 C, Mn3 shares edges with 3 Mn, and corners with 15 Mn (Mn–C–Mn 78 to 142°). Through its 2 C, Mn4 shares corners with 14 Mn (Mn–C–Mn 72 to 142°).", "The formation energy is relative to antiferromagnetic δ-Mn (lower in r²SCAN than its usual form) and graphite.", "The magnetic order is undecided, since the lowest states are too close to rank with confidence.", "In its magnetic order, a distortion strains the crystal by up to 0.4% and shifts atoms by up to 0.10 Å, which is averaged out in the structure that is given."]}, "run_times": {"relaxation_and_ground_state": ["The learned potential PET-OMat, first guess at the structure, which DFT may not use (29 atoms): 11 s on 4 vCPUs (AMD EPYC).", "r²SCAN single point, with its SCF unconverged (29 atoms, 4×4×4 k-mesh, spin-polarised): 5.9 min on 4 vCPUs (Intel Xeon).", "r²SCAN single point, with its SCF unconverged, 34 runs (spin-polarised, light settings): from 3.4 min (29 atoms, 6×6×6 k-mesh) to 51 min (58 atoms, 108 k-points) on 16 vCPUs, summing to 8.8 h.", "r²SCAN single point, 4 runs (29 atoms, spin-polarised): from 1.9 min (4×4×4 k-mesh) to 9.3 min (6×6×6 k-mesh, light settings) on 16 vCPUs (AMD EPYC), summing to 21 min.", "r²SCAN single point, 36 runs (spin-polarised, light settings): from 7.8 min to 2.8 h (both of those: 29 atoms, 6×6×6 k-mesh) on 32 vCPUs, summing to 22 h.", "r²SCAN relaxation, 10 runs (spin-polarised): from 26 s (29 atoms, 5×5×5 k-mesh, 8 steps) to 17 min (58 atoms, 64 k-points, 9 steps) on 16 vCPUs (AMD EPYC), summing to 34 min.", "r²SCAN single point, 70 runs (spin-polarised): from 8 s (29 atoms, 6×6×6 k-mesh, light settings) to 5.0 min (29 atoms, 432 k-points) on 16 vCPUs, summing to 62 min.", "r²SCAN single point (58 atoms, 216 k-points, spin-polarised): 7.0 min on 32 vCPUs (AMD EPYC).", "r²SCAN single point with band energies (29 atoms, 7×7×7 k-mesh, bands at 94 k-points, spin-polarised): 2.3 min on 16 vCPUs (AMD EPYC).", "Together these used 880 vCPU-hours."]}}